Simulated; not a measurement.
{"formula": "Li3Co4O8", "space_group": "R-3m", "property": "magnetic ground state among collinear orders", "method": {"name": "r²SCAN+U (U = 2.3 eV on Co)", "program": "dft", "known_error": "On oxides and halides with a U in our tests, it told rightly whether a magnet has a net moment or is an antiferromagnet in 158 of 184, missed measured ordered moments by 0.3 μB on average, and gave an order to 10 of 11 that really have none. Its competing phases and elements may have used any of our builds. Put on one zero, their energies agreed within 0.13 meV per atom in nine of ten, but about one magnetic run in fifty ended in another state."}, "notes": ["The moments are spins alone, and a site's is that within a sphere whose radius is about 0.4 of its atom's shortest bond.", "A label such as Co1 counts that element's sites, in the structure's order.", "In our tests on oxides, the gap in r²SCAN with a U missed measured ones by 0.5 eV on average, and was about as often too wide as too narrow."], "caution": "Some of these results are doubtful; see the notes after them.", "values": {"magnetic_order": "antiferromagnetic", "kind_of_order_is_decided_in_this_method": true, "net_moment_μB_per_formula_unit": 0.0, "site_moments_μB": {"Co1": [1.0, -1.0]}, "list_of_orders": [{"order": "the ground state's order (spins opposed in none of the Co1–Co1 pairs at 5.60 Å and all at 5.72 Å)", "energy_meV_per_magnetic_atom": -0.7}, {"order": "parallel spins", "energy_meV_per_magnetic_atom": 0}, {"order": "spins opposed in 1/3 of the Co1–Co1 pairs at 5.60 Å and 5/6 at 5.72 Å", "energy_meV_per_magnetic_atom": 3.4}, {"order": "spins opposed in 2/3 of the Co1–Co1 pairs at 5.60 Å and 2/3 at 5.72 Å", "energy_meV_per_magnetic_atom": 7.4}]}, "structure": {"cell": {"a": 5.602, "c": 14.161}, "sites": [["Li", "9d", 0.5, 0, 0.5], ["Co", "3a", 0, 0, 0], ["Co", "9e", 0.5, 0, 0], ["O", "6c", 0, 0, 0.2605], ["O", "18h", 0.1629, 0.8371, 0.0702]], "relaxed_in": "r²SCAN+U (U = 2.3 eV on Co)", "starting_structure": "a calculated one from the Alexandria database"}, "ground_state": {"method": "r²SCAN+U", "program": "dft", "energy_above_hull_meV_per_atom": 18}, "notes_on_the_results": {"notes": ["By their coarse meshes of k-points, the list's energies can be several meV off.", "Spins are parallel out to 5.60 Å, and opposed in all of the Co1–Co1 pairs at 5.72 Å and in all at 8.01 Å. The spins form alternating (001) layers, 4.7 Å apart.", "This is the lowest state found from 11 collinear starts. The list's distances and energies, per magnetic atom, are from rougher runs with fewer k-points, on the structure relaxed from parallel spins. With the full k-points, and relaxed only where that promised a gain, this state lies 0.7 meV per magnetic atom below parallel spins. Relaxing this order promised next to no gain, so its structure is the one to which the parallel start relaxed. The list leaves out further states, from +7.5 up. The atoms that count as magnetic here are 1/4 of the Co.", "The electrons with a U may settle in several states, and this is the lowest that a search found in this cell. A run that starts from free atoms' orbitals, with high parallel spins, ends instead in another insulating state with moments of 3.0 μB. That lies 226 meV per atom above the lowest state that a search of the orbitals finds, with both on a starting guess that a learned potential had relaxed and DFT hadn't."]}}